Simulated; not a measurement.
{"formula": "Li2ZrF6", "space_group": "P2_1/c", "property": "refractive index and optical absorption", "method": {"name": "r²SCAN by independent particles, moved to HSE06's gap, without excitons, local fields, phonons or spin–orbit coupling", "program": "dft", "known_error": "In our tests on 54 crystals with direct gaps over 1.2 eV, it missed the refractive index measured below the gap by 3% on average, while Abbe numbers were about a quarter too high, and absorption near the edge was often only half the measured."}, "notes": ["The onsets rest on HSE06's gap, which is too narrow in such halides, and leave out excitons, which lower a real edge and so take back part of that error. In our tests on five, that gap lay from 1.5 eV under the measured edge of absorption to 0.3 above it.", "Coordinates of k are in the reciprocal axes of the conventional cell.", "The remaining notes are on the crystal's structure and ground state.", "The measured crystal that matches it was made under high pressure, and may be only metastable at normal pressure.", "The gap of a halide in r²SCAN is typically 25 to 35% too narrow, by our tests."], "values": {"refractive_index_at_long_wavelengths": 1.52, "electronic_permittivity": 2.3, "refractive_index_at_589_nm": 1.53, "refractive_index_at_589_nm_by_polarisation": {"along a": 1.51, "along b": 1.52, "perpendicular to the ab plane": 1.54}, "birefringence_at_long_wavelengths": 0.027, "birefringence_at_589_nm": 0.028, "abbe_number": 85, "onset_of_direct_absorption_at_1_per_μm_eV": 8.7, "onset_above_band_gap_eV": 0.09, "onset_of_direct_absorption_at_10_per_μm_eV": 8.89, "direct_absorption_at_589_nm_per_μm": 0, "efficiency_of_an_ideal_solar_cell_0.5_μm_thick_by_direct_absorption_percent": 0.0}, "structure": {"cell": {"a": 7.444, "b": 4.904, "c": 10.898, "beta": 107.04}, "sites": [["Li", "4e", 0.0369, 0.0339, 0.1601], ["Li", "4e", 0.4078, 0.0021, 0.8057], ["Zr", "4e", 0.2547, 0.0115, 0.5015], ["F", "4e", 0.0454, 0.7292, 0.0428], ["F", "4e", 0.1024, 0.6343, 0.8237], ["F", "4e", 0.2472, 0.1388, 0.902], ["F", "4e", 0.249, 0.2582, 0.1546], ["F", "4e", 0.3993, 0.7296, 0.1541], ["F", "4e", 0.4549, 0.686, 0.9259]], "relaxed_in": "r²SCAN", "starting_structure": "a measured one from the Crystallography Open Database"}, "ground_state": {"method": "r²SCAN", "program": "dft", "energy_above_hull_meV_per_atom": 0, "magnetic_order": "none"}, "notes_on_the_results": {"notes": ["Every transition is moved up by 1.58 eV, which makes the least direct gap 8.66 eV, as in HSE06. The band gap in HSE06 is 8.61 eV, and without phonons nothing is absorbed between the two.", "The transition across r²SCAN's least direct gap, at a point near k = (0, 0.33, 0), is forbidden or nearly so: its Kane energy 2|p|²/m is under 0.01 eV. The first transition at that point whose mean Kane energy is 1 eV or more lies 1.36 eV higher.", "Some polarisation reaches 1 per μm at 8.68 eV, and at 8.80 eV all of them do, a spread of 0.12 eV. The first polarisation lies at 17° from c and the last at 39° from a, 85° apart.", "Up to 16 eV, the mean ε₂, smoothed by 0.1 eV, has peaks of 3.5 at 12.2 eV and 3.3 at 12.8 eV."]}, "run_times": {"this_property": ["HSE06 single point with band energies (36 atoms, 18 k-points, bands at 7 k-points): 33 s on 16 vCPUs (AMD EPYC).", "r²SCAN single point with independent-particle optics (36 atoms, 50 k-points, 242 bands, k·p interpolation between the k-points): 48 s on 16 vCPUs (AMD EPYC).", "r²SCAN single point with independent-particle optics (36 atoms, 50 k-points, 1 k-point for the optics, 90 empty bands): 21 s on 16 vCPUs (AMD EPYC).", "Together these used 27 vCPU-minutes."]}}